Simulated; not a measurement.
{"formula": "Cu2CdGeTe4", "space_group": "I-42m", "property": "Bader charges", "method": {"name": "r²SCAN+rVV10, with Bader's analysis of the density", "program": "our DFT code", "known_error": "In our tests on over 100 crystals, our DFT code's and VASP's mean charges of an element differed by 0.01 e in the median, and by about 0.3 e at most, in perchlorates, where our DFT code's match a calculation with all the electrons."}, "notes": ["A Bader charge is not an oxidation state: in a salt it's usually smaller, and in an alloy it also counts how the atoms share the space.", "Our own script averages the atoms' charges, and gives any maximum of the density on a bond between two like atoms of a non-metal or metalloid to those atoms.", "The values leave out spin–orbit coupling.", "The remaining notes are on the crystal's structure and ground state.", "r²SCAN+rVV10 puts Cu's and Ag's filled d levels too high, so such a compound's gap is typically 0.6 to 1.1 eV too narrow, and can close.", "With spin–orbit coupling a gap in r²SCAN+rVV10 is usually too narrow, so it needn't be nearer the real one than the gap without."], "values": {"mean_charges_e": {"Cu": 0.21, "Cd": 0.57, "Ge": 0.42, "Te": -0.35}, "mean_basin_volumes_Å3": {"Cu": 16.9, "Cd": 24.0, "Ge": 21.2, "Te": 36.6}}, "structure": {"cell": {"a": 6.151, "c": 11.918}, "sites": [["Cu", "4d", 0, 0.5, 0.25], ["Cd", "2a", 0, 0, 0], ["Ge", "2b", 0, 0, 0.5], ["Te", "8i", 0.2359, 0.2359, 0.3622]], "relaxed_in": "r²SCAN+rVV10", "starting_structure": "a calculated one from the Materials Project"}, "ground_state": {"method": "r²SCAN+rVV10", "program": "our DFT code", "energy_above_hull_meV_per_atom": 13, "magnetic_order": "none"}, "run_times": {"this_property": ["Our DFT code, r²SCAN+rVV10 single point with Bader charges (8 atoms, 200 k-points): 21 s on 4 vCPUs (AMD EPYC)."]}}